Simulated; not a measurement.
{"formula": "Cd4As2I3", "space_group": "Pa-3", "property": "relaxed structure and ground state", "method": {"name": "r²SCANh", "program": "dft", "in_general": "The crystal is relaxed with density functional theory in a plane-wave PAW code, using r²SCANh, a hybrid of r²SCAN with a tenth of exact exchange, with spin. DFT starts from a learned potential's guess (PET-MAD or PET-OMat) where that lies near the starting structure, and from the starting structure too where the guess goes far. A few collinear magnetic orders are tried wherever a moment survives, and the relaxation keeps the starting symmetry unless such an order lowers it. All this is at 0 K, for perfectly ordered crystals, without zero-point energy, spin–orbit coupling, a Hubbard U or long-range dispersion forces. Here r²SCAN relaxes each crystal first and searches its magnetic orders. r²SCANh then relaxes it again on a coarser k-mesh, and its energy is corrected to the usual mesh by the change that r²SCAN shows between the two. That leaves an error of about 2 meV per atom in an insulator, and up to 20 in a metal. Where both functionals give a crystal no moments and a gap of over 0.15 eV, and r²SCAN shows that the coarser mesh displaces its structure, that is corrected in the same way.", "caveats": ["Spin–orbit coupling, which is left out, may narrow this gap. In our tests on 207 iodides, pooled over methods from PBE and r²SCAN to hybrids and G₀W₀, it took 0.2 eV off the gap in the median, and up to 0.5."]}, "structure": {"cell": {"a": 13.121}, "sites": [["Cd", "8c", 0.2202, 0.2202, 0.2202], ["Cd", "24d", 0.001, 0.2435, 0.5361], ["As", "8c", 0.1068, 0.1068, 0.1068], ["As", "8c", 0.4467, 0.4467, 0.4467], ["I", "24d", 0.0623, 0.7397, 0.6853]], "relaxed_in": "r²SCANh", "starting_structure": "a measured one from the Crystallography Open Database", "before_relaxation": {"space_group": "Pa-3", "cell": {"a": 12.993}, "sites": [["Cd", "8c", 0.2176, 0.2176, 0.2176], ["Cd", "24d", 0.0048, 0.2417, 0.5341], ["As", "8c", 0.1033, 0.1033, 0.1033], ["As", "8c", 0.4467, 0.4467, 0.4467], ["I", "24d", 0.0631, 0.7433, 0.6862]]}}, "values": {"volume_Å3_per_atom": 31.38, "density_g_per_cm3": 5.76, "formation_energy_eV_per_atom": -0.503, "band_gap_eV": 2.29, "least_direct_gap_eV": 2.29, "magnetic_order": "none"}, "measured": ["Measured at an unlisted temperature: a = 12.993 Å (Gallay et al., Acta Crystallographica B, 1975; COD 1001624). The relaxed volume is 3.0% larger. In the measured cell, the relaxed fractional coordinates put every atom within 0.08 Å of its measured place."], "notes_on_the_results": {"notes": ["Relaxed Cd₄As₂I₃: space group Pa-3, 72 atoms in the primitive cell, 31.38 Å³ per atom, 5.76 g/cm³", "Neighbours: Cd1 has 1 As at 2.58 Å and 3 I at 2.94 Å [CdAsI₃, with angles of 90 and 125°]. Cd2 has 2 As at 2.58 and 2.61 Å (148° apart) and 4 I (2 at 3.03 to 3.31 and 2 at 3.72 to 3.75 Å) [1 more I at 4.49 Å]. As1 has 4 Cd at 2.58 Å. As2 has 1 As at 2.42 Å and 3 Cd at 2.61 Å. I has 5 Cd (3 at 2.94 to 3.31 and 2 at 3.72 to 3.75 Å). The shortest Cd–Cd distance is 3.79 Å.", "Formation energy: −0.503 eV per atom, from hcp Cd (space group P6_3/mmc), grey As (space group R-3m) and solid I₂ (space group Cmce).", "Magnetism: no moments.", "r²SCAN had relaxed the crystal to 31.51 Å³ per atom.", "Band gap (r²SCANh): 2.29 eV, direct, at Γ. Spin–orbit coupling, which is left out, may narrow this gap. In our tests on 207 iodides, pooled over methods from PBE and r²SCAN to hybrids and G₀W₀, it took 0.2 eV off the gap in the median, and up to 0.5. On this structure r²SCAN's gap is 1.80 eV, and direct."]}, "run_times": {"this_calculation": ["The learned potential PET-MAD, first guess at the structure, which DFT may not use (72 atoms): 12 s on 4 vCPUs (Intel Xeon).", "r²SCAN single point, 4 runs (72 atoms): from 29 s to 34 s (both of those: 3×3×3 k-mesh) on 16 vCPUs (AMD EPYC), summing to 2.1 min.", "r²SCAN single point, 2 runs (72 atoms, 1 k-point): 27 to 30 s each on 4 vCPUs (AMD EPYC).", "r²SCAN relaxation, 3 runs (72 atoms): from 25 s (1 k-point, 6 steps) to 72 s (3×3×3 k-mesh, 6 steps) on 16 vCPUs (AMD EPYC), summing to 2.3 min.", "r²SCANh relaxation (72 atoms, 1 k-point, 6 steps): 2.5 min on 32 vCPUs (Intel Xeon).", "r²SCANh single point, 2 runs (72 atoms): 54 s (1 k-point) and 76 s (4 k-points) on 32 vCPUs.", "r²SCAN single point with band energies, 2 runs (72 atoms, 4 k-points): 28 s (bands at 6 k-points) and 30 s (bands at 2 k-points) on 16 vCPUs.", "Together these used 4.0 vCPU-hours."]}}